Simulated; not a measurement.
{"formula": "SnHF3", "space_group": "P2_1/c", "property": "relaxed structure and formation energy", "method": {"name": "r²SCAN+rVV10", "program": "dft", "known_error": "On layered crystals in our tests, it missed measured formation enthalpies by 0.08 eV per atom and volumes by 1.9% on average; but in 131 F-rich crystals, r²SCAN+rVV10, mostly without a U, made every volume smaller than the measured one, by 6% on average. Its competing phases and elements may have used any of our builds. Put on one zero, their energies agreed within 0.13 meV per atom in nine of ten, but about one magnetic run in fifty ended in another state."}, "notes": ["The values with spin–orbit coupling rest on a further run, with no atom moved. All the others leave it out.", "The hull is built from a list of measured and predicted phases of these elements, in the same method. Most of those were relaxed by a learned potential and then loosely by DFT, which in a few left the potential's cell as it was.", "The formation energy leaves out zero-point energy, which matters with so much hydrogen.", "A label such as F1 counts that element's sites, in the structure's order.", "The formation energy is relative to grey Sn, H₂ molecules and F₂ molecules.", "The gap of a halide in r²SCAN+rVV10 is typically 25 to 35% too narrow, by our tests."], "caution": "Some of these results are doubtful; see the notes after them.", "structure": {"cell": {"a": 7.475, "b": 5.34, "c": 9.513, "beta": 132.01}, "sites": [["Sn", "4e", 0.2024, 0.0993, 0.2416], ["H", "4e", 0.2407, 0.6053, 0.0878], ["F", "4e", 0.0976, 0.1425, 0.9642], ["F", "4e", 0.0935, 0.6527, 0.8897], ["F", "4e", 0.345, -0.0848, 0.7247]], "relaxed_in": "r²SCAN+rVV10", "before_relaxation": {"source": "a calculated one from the Alexandria database", "space_group": "P2_1/c", "cell": {"a": 6.917, "b": 6.28, "c": 9.43, "beta": 125.39}, "sites": [["Sn", "4e", 0.1749, 0.141, 0.2065], ["H", "4e", 0.2512, 0.5661, 0.0759], ["F", "4e", 0.0985, 0.1226, 0.9463], ["F", "4e", 0.1373, 0.6569, 0.9237], ["F", "4e", 0.35, 0.0103, 0.696]]}}, "values": {"formation_energy_eV_per_atom": -2.127, "energy_above_hull_meV_per_atom": 16, "cohesive_energy_eV_per_atom": 3.82, "band_gap_eV": 4.34, "gap_is_direct": false, "least_direct_gap_eV": 4.39, "density_g_per_cm3": 4.16, "volume_Å3_per_atom": 14.11, "magnetic_order": "none", "formation_energy_with_spin_orbit_eV_per_atom": -2.12, "band_gap_with_spin_orbit_eV": 4.31, "least_direct_gap_with_spin_orbit_eV": 4.35, "dimensions_of_bonding": 2, "is_polar": false, "nearest_neighbours_Å": {"H–F": 0.98, "Sn–F": 2.12}, "neighbours": {"Sn": "5 F (4 at 2.12 to 2.45 and 1 at 2.85 Å) [2 more F at 2.99 to 3.04 Å]", "H": "1 F at 0.98 Å, facing 1 F at 1.43 Å (F–H···F 176°)", "F1": "2 Sn at 2.16 and 2.21 Å (110° apart)", "F2": "1 H at 1.43 Å (bonded to another atom) and 2 Sn at 2.12 and 2.45 Å (Sn–F–Sn 128°)", "F3": "1 H at 0.98 Å and 1 Sn at 2.85 Å"}, "shortest_distances_of_other_pairs_Å": {"Sn–Sn": 3.58}, "lowest_mixture_of_other_formulas": [{"formula": "Sn3F8", "space_group": "P2_1/c", "share_of_atoms": 0.733, "formation_energy_eV_per_atom": -2.616, "structure_is_from": "the Materials Project"}, {"formula": "H2", "space_group": "I4/mmm", "share_of_atoms": 0.133, "formation_energy_eV_per_atom": -0.004, "structure_is_from": "the Materials Project"}, {"formula": "HF", "space_group": "Cmc2_1", "share_of_atoms": 0.133, "formation_energy_eV_per_atom": -1.678, "structure_is_from": "our own calculations"}], "energy_above_that_mixture_meV_per_atom": 16}, "notes_on_the_results": {"notes": ["DFT reaches this structure both by itself and after a learned potential has taken the relaxation's first steps. No distortion of lower symmetry was looked for, except any that an order of spins or orbitals brings, so the crystal may be unstable against one.", "The crystal's relaxation moved far from the starting structure.", "Through its 5 F, Sn shares an edge with 1 Sn, and corners with 2 Sn (Sn–F–Sn 128°).", "The strongest bonds, judged by their lengths, form layers and separate HF groups, and the shortest contact between those is H–F at 1.43 Å. Between atoms other than H it is F–F at 2.41 Å.", "No moments survive from a start with parallel spins.", "The band gap is indirect, from Γ to a point near k = (0.52, 0.45, −0.37). The least direct gap lies at a point near k = (0.17, 0, −0.17). Here k is in the reciprocal axes of the conventional cell."]}, "run_times": {"relaxation_and_ground_state": ["The learned potential PET-MAD, first guess at the structure, which DFT may not use (20 atoms): 10 s on 4 vCPUs (AMD EPYC).", "r²SCAN+rVV10 single point, 2 runs (20 atoms, spin-polarised): 7 s (30 k-points) and 10 s (32 k-points) on 16 vCPUs (Intel Xeon).", "r²SCAN+rVV10 single point (20 atoms, 24 k-points): 9 s on 4 vCPUs (Intel Xeon).", "r²SCAN+rVV10 relaxation, 4 runs (20 atoms): from 6 s (24 k-points, 2 steps) to 14 s (32 k-points, 12 steps) on 16 vCPUs (Intel Xeon), summing to 36 s.", "r²SCAN+rVV10 single point with band energies, 4 runs (20 atoms, 36 k-points): from 6 s (bands at 20 k-points) to 38 s (bands at 97 k-points) on 16 vCPUs (Intel Xeon), summing to 57 s.", "r²SCAN+rVV10+SOC single point with band energies (20 atoms, 24 k-points, bands at 16 k-points): 11 s on 16 vCPUs (Intel Xeon).", "Together these used 34 vCPU-minutes."]}}